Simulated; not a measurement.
{"formula": "InCrSe3", "space_group": "Pnma", "property": "a calculation that gave no result", "of": {"calculation": "magnetocrystalline anisotropy", "settings": {"functional": "r2SCAN", "self-consistent": false}}, "method": {"name": "magnetocrystalline anisotropy, for the crystal as relaxed in r²SCAN+rVV10", "program": "dft"}, "notes": ["The remaining notes are on the crystal's structure and ground state.", "Without a U, the gap in r²SCAN+rVV10 of a compound with moments on an open d shell can be several times too narrow.", "r²SCAN+rVV10 can choose the wrong magnetic order, or give one to a crystal that really has none."], "structure": {"cell": {"a": 10.581, "b": 3.862, "c": 12.696}, "sites": [["In", "4c", 0.2238, 0.25, 0.1985], ["Cr", "4c", 0.4099, 0.25, 0.8911], ["Se", "4c", 0.2514, 0.25, 0.4004], ["Se", "4c", 0.4359, 0.25, 0.6861], ["Se", "4c", 0.4304, 0.25, 0.0911]], "relaxed_in": "r²SCAN+rVV10", "starting_structure": "a calculated one from the Alexandria database"}, "ground_state": {"method": "r²SCAN+rVV10", "program": "dft", "energy_above_hull_meV_per_atom": 31, "magnetic_order": "antiferromagnetic"}, "notes_on_the_results": {"notes": ["The anisotropy is not settled, since the spins' response to spin–orbit coupling comes out unstable. An unstable response may be the method's fault, or the calculated collinear order may be no minimum."]}, "run_times": {"this_calculation": ["r²SCAN single point with force-theorem magnetic anisotropy, stopped by an error, 3 runs (20 atoms, 24 k-points, spin-polarised): 69 s to 2.4 min each on 16 vCPUs (AMD EPYC), summing to 4.7 min."]}}